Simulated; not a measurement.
{"formula": "Hf3CoIrCuAl3", "space_group": "P-6", "property": "plasma frequency and Fermi velocity", "method": {"name": "r²SCAN", "program": "The DFT code and BoltzTraP2 26.3.1", "known_error": "In our tests on 28 metals, its plasma frequencies missed the measured ones by 13% in the median and were mostly too high, most of all in the magnets Fe and FeSn, at 1.7 and 2.6 times the measured."}, "notes": ["BoltzTraP2 interpolated the bands from 435 irreducible k-points. The sums over the Fermi surface are at 300 K, without spin–orbit coupling. The plasma frequency is Drude's, unscreened. All electrons are taken to have one mean free path λ, which isn't calculated. Correlations that make electrons heavier are left out.", "These are the figures of the magnetic order that is given, and can change much with that order.", "The remaining notes are on the crystal's structure and ground state.", "r²SCAN puts the magnetic metals Cr, Fe and Co too low in energy beside many of their compounds, so one that has been made can seem unstable, most of all where that element is among its competing phases.", "r²SCAN can give a metal moments that are too large, or that the real one lacks, and can choose the wrong order."], "caution": "Some of these results are doubtful; see the notes after them.", "structure": {"cell": {"a": 7.116, "c": 3.306}, "sites": [["Hf", "3j", 0.0637, 0.3219, 0], ["Co", "1b", 0, 0, 0.5], ["Ir", "1d", "1/3", "2/3", 0.5], ["Cu", "1e", "2/3", "1/3", 0], ["Al", "3k", 0.408, 0.3335, 0.5]], "relaxed_in": "r²SCAN", "starting_structure": "a calculated one from the Open Quantum Materials Database"}, "values": {"plasma_frequency_eV": 2.91, "rms_fermi_velocity_1e5_m_per_s": 5.22, "resistivity_times_mean_free_path_1e-16_ohm_m2": 32.4, "lowest_plasma_frequency_eV": 0.75, "highest_plasma_frequency_eV": 4.93, "resistivity_times_mean_free_path_along_best_axis_1e-16_ohm_m2": 11.6, "resistivity_times_mean_free_path_along_worst_axis_1e-16_ohm_m2": 313, "spin_polarisation_of_current_percent": 13}, "ground_state": {"method": "r²SCAN", "program": "dft", "energy_above_hull_meV_per_atom": 3, "magnetic_order": "ferromagnetic", "kind_of_order_is_decided_in_this_method": false}, "notes_on_the_results": {"notes": ["The plasma frequency is 0.75 eV in the ab plane and 4.93 along c, with a root mean square of 2.91.", "The resistivity times λ is 313 × 10⁻¹⁶ Ω m² in the ab plane and 11.6 along c, with a harmonic mean of 32.4.", "The mean plasma frequency is 2.19 eV for the majority spin and 1.92 eV for the minority spin, which add in squares. In these sums the two spins have 0.11 and 0.08 states per eV and atom, with root-mean-square velocities of 5.07 and 5.43 × 10⁵ m/s. With one relaxation time, the current's spin polarisation is 13%, in favour of the majority spin.", "Its free electrons move almost only along one direction. Such a metal often opens a gap by a Peierls distortion, which needs a larger cell or less symmetry than the relaxation allows.", "The remaining notes are on the crystal's structure and ground state.", "The magnetic order is undecided, since the lowest states are too close to rank with confidence."]}, "run_times": {"this_property": ["r²SCAN single point with band energies, 5 runs (9 atoms, 768 k-points, spin-polarised): from 28 s (bands at 72 k-points) to 55 s (bands at 320 k-points) on 16 vCPUs (AMD EPYC), summing to 3.8 min.", "BoltzTraP2, band interpolation and Boltzmann transport, 3 runs (9 atoms, 13 bands): from 5 s (72 irreducible k-points) to 6 s (435 irreducible k-points) on 4 vCPUs (Intel Xeon), summing to 16 s.", "Together these used 61 vCPU-minutes."]}}